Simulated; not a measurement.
{"material": "P6/mmm HfB₂(10-11) on I4₁md TaP(103)", "family": "joints between two conductors", "design": {"substrate": "TaP", "film": "HfB2", "fit": 1}, "method": "One abrupt interface between two stoichiometric slabs in vacuum, at 0 K, with the film strained to the substrate. Indices are on the axes of each space group's standard setting. Each crystal was relaxed beforehand in r²SCAN+rVV10 in VASP. The learned potential PET-MAD ranked its faces and endings, and with D3 chose the arrangement, and but for magnetic metals and some other magnets set the film's thinning and inner displacements and each slab's far face, which DFT holds as they are. r²SCAN+rVV10 in our DFT code (PAW, 480 eV, dipole correction) relaxed up to 6 Å on each side of the interface, and the same atoms of each slab alone, for up to three pairs of endings. The values are those of the pair with the highest work of separation less the cost of its two cuts, which is the potential's less what the bare slabs gain in DFT.", "check_against_measurements": {"summary": "The works were compared with published values for 30 pairs. The 6 pairs of solid elements, whose values rest on estimated surface energies, were 0.27 J/m² off (root mean square), but the 24 of a metal on a carbide, nitride or boride, mostly measured as liquid drops and then raised by 28% (the median by which the solid metals' calculated surface energies exceed their liquids' measured surface tensions), were 1.3 J/m² too high on average, and their differences hardly beat predicting none (1.15 against 1.26 J/m²). The work functions of 41 faces, nearly all of elements, were 0.31 eV off, and 0.11 eV too low on average. Works between other compounds, and the distance, are unchecked. About a fifth of the library was added after this comparison: most of its magnets, ordered alloys and semimetals, every crystal of over 24 atoms, and those with Pr, Nd or a noble gas.", "properties": {"work of separation": {"bar": "missed, with an error in a change of 1.18 J/m², against a bar of 0.45 and 1.44 for predicting no change", "least_change_taken_as_resolved": "1.45 J/m²"}, "contact potential": {"bar": "missed, with an error in a change of 0.41 eV, against a bar of 0.30 and 0.82 for predicting no change", "least_change_taken_as_resolved": "0.45 eV"}}}, "warnings": ["Nothing tests how far the two crystals would react in time, or whether this interface could be grown. Other faces, endings or oxygen contents can give very different values."], "caution": "Some of these results are doubtful; see the notes after them.", "substrate": {"formula": "TaP", "space_group": "I4_1md", "lattice_lengths_A": [3.318, 3.318, 11.35], "face": "(103)", "cells_in_the_ending": 1, "outer_planes_before_relaxing": "P, TaP at 0.6 Å, Ta at 1.2 Å, P at 2.5 Å", "on_the_relaxed_bare_face": "each element's outermost atom lies at a depth of 0.0 Å for P and 0.8 Å for Ta", "bare_work_function_eV": 4.97}, "film": {"formula": "HfB2", "space_group": "P6/mmm", "lattice_lengths_A": [3.133, 3.133, 3.475], "face": "(10-11)", "cells_in_the_ending": 1, "outer_planes_before_relaxing": "B, Hf at 0.4 Å, B at 0.7 Å, B at 2.1 Å", "on_the_relaxed_bare_face": "each element's outermost atom lies at a depth of 0.0 Å for B and 0.2 Å for Hf", "note": "The lattice lengths are the unstrained crystal's, and the bare levels the strained film's.", "bare_work_function_eV": 4.38}, "fit": "7 cells of HfB₂(10-11) on 4 of TaP(103), with [1-10-1] along [010], in 100.2 Å² and 206 atoms; the film is strained by +3.0% and +0.5% in the plane and −0.1% along its normal", "values": {"work_of_separation_J_per_m2": 2.82, "shortest_distance_across_A": 1.96, "contact_potential_eV": -0.59}, "standard_errors": {}, "definitions": {"work_of_separation_J_per_m2": "The energy to part the interface into two relaxed slabs, with the film still strained.", "shortest_distance_across_A": "The shortest distance between an atom of the substrate and one of the film.", "contact_potential_eV": "The film's work function less the substrate's, on the bare faces that join."}, "search": ["the learned potential PET-MAD, with D3's dispersion, relaxed 32 placings, and has a work of separation of 3.22 J/m² for this one", "TaP ends, before relaxing and in one cell of its face, in P, TaP at 0.6 Å, Ta at 1.2 Å, P at 2.5 Å", "HfB₂ ends, before relaxing and in one cell of its face, in B, Hf at 0.4 Å, B at 0.7 Å, B at 2.1 Å"], "other_endings": [], "bonding": "shortest distance across 1.96 Å (B–P, the film's atom first); contacts within 1.17 times their covalent radii and 0.7 Å of both atoms' shortest: B–P 4.0 per nm² at 1.96–2.07 Å, B–Ta 7.0 per nm² at 2.41–2.87 Å, Hf–P 9.0 per nm² at 2.49–2.85 Å, Hf–Ta 6.0 per nm² at 2.83–3.28 Å", "structure": {"cell_A": [[6.635, 0.0, 0.0], [-3.318, 15.096, 0.0], [0.0, 0.0, 38.4]], "symbols": "Ta Ta P P Ta Ta P P Ta Ta P P Ta Ta P P Ta Ta P P Ta Ta P P Ta Ta P P Ta Ta P P Ta Ta P P Ta Ta P P Ta Ta P P Ta Ta P P Ta Ta P P Ta Ta P P Ta Ta P P Ta Ta P P Ta Ta P P Ta Ta P P Ta Ta P P Ta Ta P P B Hf B B Hf B B Hf B B Hf B B Hf B B Hf B B Hf B B Hf B B Hf B B Hf B B Hf B B Hf B B Hf B B Hf B B Hf B B Hf B B Hf B B Hf B B Hf B B Hf B B Hf B B Hf B B Hf B B Hf B B Hf B B Hf B B Hf B B Hf B B Hf B B Hf B B Hf B B Hf B B Hf B B Hf B B Hf B B Hf B B Hf B B Hf B B Hf B B Hf B B Hf B B Hf B", "substrate_atoms": 80, "positions_from_the_learned_potential_A": [[1.66, 2.23, 7.59], [1.66, 5.57, 7.96], [0.0, 0.38, 7.4], [-0.0, 3.84, 8.35], [1.66, 0.15, 9.52], [1.66, 3.34, 10.27], [1.66, 5.9, 10.31], [-0.0, 1.52, 10.9], [0.0, 5.47, 12.14], [1.66, 1.15, 12.77], [1.66, 3.67, 12.77], [1.66, 6.89, 13.38], [0.04, 3.25, 14.65], [0.04, 6.5, 15.25], [1.67, 1.46, 15.31], [1.68, 4.71, 15.89], [0.02, 1.03, 17.29], [0.07, 4.47, 17.93], [0.07, 6.96, 17.93], [1.86, 2.71, 18.28], [-0.0, 9.77, 7.59], [-0.0, 13.12, 7.96], [-1.66, 7.93, 7.4], [-1.66, 11.39, 8.35], [0.0, 7.7, 9.52], [0.0, 10.89, 10.27], [-0.0, 13.45, 10.31], [-1.66, 9.07, 10.9], [-1.66, 13.02, 12.14], [-0.0, 8.7, 12.77], [-0.0, 11.21, 12.77], [-0.01, 14.44, 13.43], [-1.69, 10.82, 14.62], [-1.7, 14.04, 15.34], [-0.06, 9.01, 15.18], [-0.05, 12.25, 15.88], [-1.72, 8.53, 16.96], [-1.75, 11.79, 17.65], [-1.66, 14.36, 17.9], [-0.18, 10.05, 18.11], [4.98, 2.23, 7.59], [4.98, 5.57, 7.96], [3.32, 0.38, 7.4], [3.32, 3.84, 8.35], [4.98, 0.15, 9.52], [4.98, 3.34, 10.27], [4.98, 5.9, 10.31], [3.32, 1.52, 10.9], [3.32, 5.47, 12.14], [4.98, 1.15, 12.77], [4.98, 3.67, 12.77], [4.99, 6.89, 13.38], [3.35, 3.26, 14.65], [3.35, 6.48, 15.22], [5.02, 1.46, 15.32], [5.1, 4.72, 15.83], [3.35, 1.06, 17.16], [3.52, 4.4, 17.58], [3.26, 6.84, 17.72], [5.02, 2.59, 18.39], [3.32, 9.77, 7.59], [3.32, 13.12, 7.96], [1.66, 7.93, 7.4], [1.66, 11.39, 8.35], [3.32, 7.7, 9.52], [3.32, 10.89, 10.27], [3.32, 13.45, 10.31], [1.66, 9.07, 10.9], [1.66, 13.02, 12.14], [3.32, 8.7, 12.77], [3.32, 11.21, 12.77], [3.31, 14.44, 13.42], [1.62, 10.81, 14.62], [1.63, 14.05, 15.33], [3.28, 9.01, 15.18], [3.24, 12.23, 15.89], [1.59, 8.61, 16.95], [1.57, 11.77, 17.73], [1.6, 14.3, 17.85], [3.23, 9.88, 18.22], [-0.85, 10.66, 31.0], [-0.74, 8.23, 30.74], [4.16, 10.04, 30.52], [3.36, 10.88, 29.0], [-0.75, 10.56, 28.61], [-0.6, 8.07, 28.32], [-1.37, 8.89, 26.87], [3.52, 10.72, 26.52], [-0.58, 10.38, 26.17], [-1.36, 11.2, 24.75], [-1.19, 8.7, 24.39], [3.72, 10.53, 24.05], [0.57, 9.18, 22.63], [-1.12, 11.02, 22.29], [-1.01, 8.51, 21.9], [-1.78, 9.35, 20.61], [0.77, 9.03, 20.19], [-0.95, 10.83, 19.84], [-2.75, 14.97, 31.0], [-2.64, 12.54, 30.74], [2.27, 14.36, 30.52], [4.79, 0.1, 29.0], [-2.64, 14.87, 28.61], [-2.5, 12.39, 28.32], [3.37, 13.2, 26.87], [1.62, 15.03, 26.52], [-2.48, 14.69, 26.17], [0.07, 0.42, 24.75], [3.55, 13.03, 24.42], [1.81, 14.84, 24.05], [-1.31, 13.51, 22.66], [0.24, 0.24, 22.31], [3.78, 12.87, 21.96], [3.01, 13.71, 20.53], [-1.12, 13.31, 20.19], [0.53, 0.02, 19.79], [5.31, 4.19, 31.0], [5.42, 1.76, 30.74], [3.69, 3.57, 30.52], [2.89, 4.41, 29.0], [5.41, 4.09, 28.61], [5.56, 1.6, 28.32], [4.79, 2.42, 26.87], [3.05, 4.25, 26.52], [5.58, 3.91, 26.17], [4.81, 4.73, 24.75], [4.96, 2.24, 24.41], [3.22, 4.06, 24.04], [0.05, 2.72, 22.66], [4.93, 4.54, 22.24], [5.11, 2.03, 21.94], [4.27, 2.85, 20.53], [0.2, 2.48, 20.25], [5.0, 4.33, 19.75], [3.42, 8.5, 31.0], [3.53, 6.07, 30.74], [1.79, 7.89, 30.52], [0.99, 8.73, 29.0], [3.52, 8.4, 28.61], [3.67, 5.92, 28.32], [2.89, 6.73, 26.87], [1.15, 8.56, 26.52], [3.68, 8.22, 26.17], [2.91, 9.04, 24.75], [3.07, 6.55, 24.38], [1.33, 8.36, 24.04], [4.81, 7.02, 22.58], [3.08, 8.87, 22.3], [3.22, 6.38, 21.87], [2.44, 7.21, 20.43], [4.9, 6.83, 19.93], [3.33, 8.79, 19.92], [1.52, 12.82, 31.0], [1.63, 10.38, 30.74], [-0.1, 12.2, 30.52], [-0.9, 13.04, 29.0], [1.62, 12.71, 28.61], [1.77, 10.23, 28.32], [1.0, 11.05, 26.87], [-0.74, 12.88, 26.52], [1.79, 12.54, 26.17], [1.01, 13.35, 24.75], [1.18, 10.86, 24.4], [-0.55, 12.68, 24.05], [2.96, 11.36, 22.67], [1.23, 13.18, 22.26], [1.39, 10.7, 21.92], [0.66, 11.54, 20.48], [3.18, 11.26, 20.28], [1.52, 13.04, 19.79], [2.94, 2.03, 31.0], [-0.27, 14.69, 30.74], [1.32, 1.42, 30.52], [0.52, 2.26, 29.0], [3.04, 1.93, 28.61], [-0.13, 14.54, 28.32], [2.42, 0.27, 26.87], [0.68, 2.09, 26.52], [3.21, 1.75, 26.17], [2.44, 2.57, 24.75], [2.6, 0.08, 24.42], [0.85, 1.9, 24.06], [4.34, 0.56, 22.64], [2.58, 2.38, 22.32], [-0.53, 14.98, 21.94], [1.98, 0.68, 20.61], [4.56, 0.43, 20.11], [2.72, 2.06, 19.91], [1.05, 6.35, 31.0], [1.16, 3.91, 30.74], [-0.58, 5.73, 30.52], [-1.38, 6.57, 29.0], [1.15, 6.24, 28.61], [1.3, 3.76, 28.32], [0.52, 4.58, 26.87], [-1.22, 6.41, 26.52], [1.31, 6.07, 26.17], [0.54, 6.88, 24.75], [0.69, 4.4, 24.39], [-1.05, 6.21, 24.02], [2.42, 4.88, 22.61], [0.68, 6.68, 22.24], [0.81, 4.19, 21.91], [0.0, 4.98, 20.43], [2.49, 4.69, 20.19], [0.81, 6.46, 19.77]], "relaxed_positions_A": [[1.66, 2.23, 7.59], [1.66, 5.57, 7.96], [0.0, 0.38, 7.4], [-0.0, 3.84, 8.35], [1.66, 0.15, 9.52], [1.66, 3.34, 10.27], [1.66, 5.9, 10.31], [-0.0, 1.52, 10.9], [0.0, 5.47, 12.14], [1.66, 1.15, 12.77], [1.66, 3.67, 12.77], [1.66, 6.89, 13.38], [0.04, 3.27, 14.65], [0.05, 6.51, 15.26], [1.67, 1.47, 15.32], [1.68, 4.72, 15.9], [0.04, 1.06, 17.28], [0.07, 4.46, 17.92], [0.07, 6.97, 18.0], [1.86, 2.74, 18.31], [-0.0, 9.77, 7.59], [-0.0, 13.12, 7.96], [-1.66, 7.93, 7.4], [-1.66, 11.39, 8.35], [0.0, 7.7, 9.52], [0.0, 10.89, 10.27], [-0.0, 13.45, 10.31], [-1.66, 9.07, 10.9], [-1.66, 13.02, 12.14], [0.0, 8.7, 12.77], [0.0, 11.21, 12.77], [-0.01, 14.44, 13.43], [-1.69, 10.83, 14.62], [-1.7, 14.05, 15.33], [-0.06, 9.01, 15.21], [-0.06, 12.26, 15.89], [-1.74, 8.55, 17.02], [-1.76, 11.8, 17.67], [-1.66, 14.37, 17.88], [-0.17, 10.07, 18.1], [4.98, 2.23, 7.59], [4.98, 5.57, 7.96], [3.32, 0.38, 7.4], [3.32, 3.84, 8.35], [4.98, 0.15, 9.52], [4.98, 3.34, 10.27], [4.98, 5.9, 10.31], [3.32, 1.52, 10.9], [3.32, 5.47, 12.14], [4.98, 1.15, 12.77], [4.98, 3.67, 12.77], [5.0, 6.89, 13.38], [3.35, 3.28, 14.66], [3.36, 6.5, 15.23], [5.02, 1.47, 15.32], [5.1, 4.74, 15.85], [3.37, 1.09, 17.17], [3.51, 4.4, 17.61], [3.25, 6.84, 17.73], [5.05, 2.61, 18.37], [3.32, 9.77, 7.59], [3.32, 13.12, 7.96], [1.66, 7.93, 7.4], [1.66, 11.39, 8.35], [3.32, 7.7, 9.52], [3.32, 10.89, 10.27], [3.32, 13.45, 10.31], [1.66, 9.07, 10.9], [1.66, 13.02, 12.14], [3.32, 8.7, 12.77], [3.32, 11.21, 12.77], [3.31, 14.44, 13.42], [1.61, 10.83, 14.63], [1.62, 14.07, 15.34], [3.29, 9.02, 15.2], [3.23, 12.23, 15.89], [1.59, 8.61, 16.98], [1.55, 11.79, 17.78], [1.63, 14.35, 17.86], [3.2, 9.94, 18.22], [-0.84, 10.67, 31.06], [-0.74, 8.24, 30.8], [4.17, 10.05, 30.59], [3.37, 10.89, 29.06], [-0.74, 10.57, 28.67], [-0.59, 8.08, 28.38], [-1.37, 8.9, 26.93], [3.53, 10.73, 26.58], [-0.58, 10.39, 26.23], [-1.35, 11.21, 24.81], [-1.18, 8.71, 24.44], [3.72, 10.54, 24.11], [0.58, 9.2, 22.66], [-1.12, 11.02, 22.32], [-1.01, 8.52, 21.94], [-1.77, 9.36, 20.6], [0.77, 9.03, 20.2], [-0.95, 10.86, 19.85], [-2.74, 14.98, 31.06], [-2.63, 12.55, 30.8], [2.27, 14.37, 30.59], [4.79, 0.11, 29.06], [-2.64, 14.88, 28.67], [-2.49, 12.4, 28.38], [3.37, 13.21, 26.93], [1.63, 15.04, 26.58], [-2.47, 14.7, 26.23], [0.07, 0.43, 24.81], [3.56, 13.03, 24.48], [1.81, 14.85, 24.11], [-1.3, 13.52, 22.7], [0.24, 0.24, 22.37], [3.78, 12.88, 22.0], [3.02, 13.72, 20.58], [-1.12, 13.34, 20.2], [0.51, 0.05, 19.87], [5.32, 4.2, 31.06], [5.43, 1.77, 30.8], [3.69, 3.58, 30.59], [2.9, 4.42, 29.06], [5.42, 4.1, 28.67], [5.57, 1.61, 28.38], [4.79, 2.43, 26.93], [3.05, 4.26, 26.58], [5.58, 3.92, 26.23], [4.81, 4.74, 24.81], [4.96, 2.24, 24.46], [3.22, 4.08, 24.1], [0.06, 2.73, 22.7], [4.95, 4.54, 22.28], [5.1, 2.05, 21.99], [4.28, 2.86, 20.58], [0.2, 2.49, 20.29], [4.99, 4.34, 19.79], [3.42, 8.51, 31.06], [3.53, 6.08, 30.8], [1.8, 7.9, 30.59], [1.0, 8.74, 29.06], [3.52, 8.41, 28.67], [3.67, 5.93, 28.38], [2.9, 6.74, 26.93], [1.16, 8.57, 26.58], [3.69, 8.23, 26.23], [2.91, 9.05, 24.81], [3.07, 6.56, 24.44], [1.34, 8.38, 24.09], [4.82, 7.03, 22.63], [3.1, 8.87, 22.33], [3.22, 6.39, 21.92], [2.43, 7.21, 20.49], [4.91, 6.82, 19.99], [3.34, 8.78, 19.91], [1.52, 12.83, 31.06], [1.63, 10.39, 30.8], [-0.1, 12.21, 30.59], [-0.9, 13.05, 29.06], [1.63, 12.72, 28.67], [1.78, 10.24, 28.38], [1.0, 11.06, 26.93], [-0.74, 12.88, 26.58], [1.79, 12.55, 26.23], [1.02, 13.36, 24.81], [1.19, 10.87, 24.45], [-0.55, 12.7, 24.11], [2.96, 11.37, 22.71], [1.24, 13.19, 22.31], [1.39, 10.7, 21.96], [0.66, 11.56, 20.5], [3.19, 11.27, 20.33], [1.54, 13.04, 19.84], [2.95, 2.04, 31.06], [-0.26, 14.7, 30.8], [1.32, 1.43, 30.59], [0.53, 2.27, 29.06], [3.05, 1.94, 28.67], [-0.12, 14.55, 28.38], [2.42, 0.28, 26.93], [0.68, 2.1, 26.58], [3.21, 1.76, 26.23], [2.44, 2.58, 24.81], [2.6, 0.09, 24.47], [0.85, 1.91, 24.12], [4.35, 0.57, 22.68], [2.58, 2.38, 22.36], [-0.54, 15.0, 21.99], [1.97, 0.7, 20.64], [4.56, 0.44, 20.15], [2.73, 2.09, 19.94], [1.05, 6.36, 31.06], [1.16, 3.92, 30.8], [-0.57, 5.74, 30.59], [-1.37, 6.58, 29.06], [1.15, 6.25, 28.67], [1.3, 3.77, 28.38], [0.53, 4.59, 26.93], [-1.21, 6.42, 26.58], [1.32, 6.08, 26.23], [0.55, 6.89, 24.81], [0.69, 4.41, 24.45], [-1.05, 6.22, 24.09], [2.43, 4.89, 22.66], [0.68, 6.7, 22.29], [0.82, 4.21, 21.96], [0.02, 5.0, 20.48], [2.5, 4.69, 20.24], [0.85, 6.46, 19.83]], "largest_force_eV_per_A": 0.039}, "notes_on_the_results": {"warnings": ["TaP has few states at its Fermi level, which its faces, strain or doping can therefore move, and it's calculated without spin–orbit coupling."]}, "run_times": ["structure search with the learned potential PET-MAD and D3 (206 atoms): 260 s on 16 vCPUs (Intel Xeon).", "r²SCAN+rVV10 relaxation of a slab in our DFT code, 3 runs (80 to 206 atoms): 103 to 1,865 s each on 16 vCPUs (AMD EPYC, Intel Xeon).", "r²SCAN+rVV10 single point of a slab in our DFT code (206 atoms): 579 s on 60 vCPUs (AMD EPYC).", "r²SCAN+rVV10 single point of a slab in our DFT code, 2 runs (80 to 126 atoms): 174 to 552 s each on 16 vCPUs (Intel Xeon)."]}